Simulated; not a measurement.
{"conductor": "NiAl (CsCl type)", "boundary": "Σ5 (210)[001] symmetric tilt boundary", "disorientation_deg": 36.9, "guest": "S in place of Ni", "series": ["The resistance that guests add to the Σ5 (210)[001] symmetric tilt boundary of NiAl (CsCl type)", "The resistance that S adds to conductors' grain boundaries"], "method": "Landauer transmission at zero bias between two semi-infinite perfect crystals, from plane-wave PAW DFT in our DFT code, in r²SCAN, PBEsol and LAK (the meta-GGA of Lebeda, Aschebrock and Kümmel), all on one structure. The junction's potential comes from a slab of 78 atoms, with about 15 Å or more of each crystal, k-points that span 38 Å or more, a Gaussian smearing of 0.1 eV and no search for lower electronic states. Each crystal's potential comes from a bulk run of its own. The plane waves fade out smoothly around 480 eV in r²SCAN, 360 eV in PBEsol and 570 eV in LAK. The conductance per area, G, is averaged over the electrons' energies at 300 K, with the atoms at rest, and is summed over 907 inequivalent k-points in r²SCAN, which the program refined. With G₁ and G₂ the perfect crystals' ballistic conductances, the specific resistance is 1/G − (1/G₁ + 1/G₂)/2, a formula that takes the arriving electrons' directions to be randomised. 1 fΩ m² is 10⁻¹⁵ Ω m². Those sizes and methods are of the cell with 5.45 guests per nm². The clean boundary has the same cutoffs, in its own repeat.", "structure_found_by": "The clean boundary is flat, ordered and at 0 K. 932 trials on interatomic potentials, ranked by the learned potential PET-MAD, proposed its forms, at the crystal's own composition. r²SCAN relaxed the best in a periodic bicrystal, whose boundaries are about 14 Å apart, and this is the lowest that ended soundly, or the simplest that ties with it. It was then set between two perfect crystals at r²SCAN's lattice, which were held at the offset of that bicrystal's grains, and r²SCAN relaxed the 21 Å between them again, in a slab with about 7 Å or more of each. At 1.36 guests per nm², a learned potential proposed the guest's sites, r²SCAN relaxed 6 of them, and the lowest sound one was taken. Each denser cell starts from that site in a smaller repeat, with no new search, so it needn't be the lowest form at its coverage, and whether it would form wasn't calculated. Every cell was relaxed as a bicrystal with guests at one of its two boundaries, whose grains could part and slide, and then between perfect crystals as the clean one was. The guests are an ordered array, and not a random one. The dilute guest had no moment over 0.1 μB, so no cell has spin.", "tests": "On 15 ordered grain boundaries in 11 conductors, 25 Å of each crystal in the slab changed the resistance by at most 0.5%. Relaxing a region about 10 Å thicker around each of those boundaries changed its resistance by at most 2%. As a second code, SIESTA with TBtrans repeated 200 of our smaller ordered boundaries in PBEsol, on the same structures and by the same formula. Of those, 95 had a guest, and 183 were drawn at random. It gave no result on 2 more. Our DFT code's whole resistance differed from SIESTA's by a median 1.3%, and by at most 20%. In seven null tests, in which the guest was the host's own atom in a shaken supercell, the resistance came within 1.5% of the clean boundary's, and our margin for a real change is twice that. Without the refined run, what the guests add in the main method moved by a median 0.2% of the clean boundary's resistance, and by at most 3%, in 51 cells of 19 cases. A null test at copper's coherent twin was then 3.6% off, so without that run the margin is 7% at a boundary that reflects under a tenth.", "lab_check": "We found no usable measurement of what a known amount of an impurity adds to a boundary's resistance. On elemental metals' clean boundaries this method missed its lab check, as in earlier studies, since real polycrystals resisted up to several times as much.", "the_dilute_site": {"about": "In r²SCAN, PBEsol and RPBE, on r²SCAN's structures, scaled to each method's lattice, at a fixed length and at 0 K. A negative energy favours the boundary over the guest's lowest such site in the bulk. In 20 tests, twice the area moved such an energy by about 0.04 eV on average (3 to 6% of the mean size), and by 0.2 eV at most. The lab check above isn't of these energies.", "sort": "in place of Ni", "distance_from_the_boundary's_plane_A": 0.02, "segregation_energy_eV": {"r²SCAN": -1.49, "PBEsol": -1.33, "RPBE": -1.23}}, "by_coverage": [{"guests_per_nm2": 1.36, "guests'_spacing_along_their_rows_and_between_those_A": [8.6, 8.6], "doubts": ["Some of these results are doubtful; see the notes after them."], "results": {"r²SCAN": {"specific_resistance_fOhm_m2": 1.06, "conductance_per_fOhm_m2": 0.4902, "perfect_crystal's_ballistic_conductance_per_fOhm_m2": 1.02, "percent_of_channels_reflected": 51.8, "program's_estimate_of_the_k_sum's_error_in_the_conductance_percent": 0.7}, "PBEsol": {"specific_resistance_fOhm_m2": 1.01, "conductance_per_fOhm_m2": 0.5042, "perfect_crystal's_ballistic_conductance_per_fOhm_m2": 1.02, "percent_of_channels_reflected": 50.7, "program's_estimate_of_the_k_sum's_error_in_the_conductance_percent": 0.8}, "LAK": {"specific_resistance_fOhm_m2": 1.11, "conductance_per_fOhm_m2": 0.4775, "perfect_crystal's_ballistic_conductance_per_fOhm_m2": 1.01, "percent_of_channels_reflected": 52.9, "program's_estimate_of_the_k_sum's_error_in_the_conductance_percent": 0.8}}, "clean_boundary's_specific_resistance_fOhm_m2": {"r²SCAN": 0.817, "PBEsol": 0.783, "LAK": 0.851}, "added_resistance_fOhm_m2": {"r²SCAN": 0.24, "PBEsol": 0.222, "LAK": 0.258}, "added_as_percent_of_the_clean": {"r²SCAN": 29, "PBEsol": 28, "LAK": 30}, "agreement": "All 3 methods with a value have it raise the resistance, by 28% to 30%.", "in_r²SCAN": {"guest's_neighbours_within_1.25_times_its_shortest_bonds_A": {"Ni": [2.14, 2.31, 2.41], "Al": [2.36, 2.47, 2.54, 2.77]}, "widening_over_the_clean_boundary_A": 0.08, "grains'_slide_from_the_start_A": 0.17, "largest_change_in_a_distance_under_3.5_A_from_the_start_A": 0.11, "guest's_Bader_charge_e": -1.48}, "notes_on_the_results": {"doubts": ["In r²SCAN and PBEsol and LAK this cell or the clean one lacks the second, refined self-consistent run, so their difference is less sure."]}}, {"guests_per_nm2": 2.73, "guests'_spacing_along_their_rows_and_between_those_A": [5.7, 6.4], "doubts": ["Some of these results are doubtful; see the notes after them."], "results": {"r²SCAN": {"specific_resistance_fOhm_m2": 1.19, "conductance_per_fOhm_m2": 0.4596, "perfect_crystal's_ballistic_conductance_per_fOhm_m2": 1.02, "percent_of_channels_reflected": 54.8, "program's_estimate_of_the_k_sum's_error_in_the_conductance_percent": 0.8}, "PBEsol": {"specific_resistance_fOhm_m2": 1.12, "conductance_per_fOhm_m2": 0.4756, "perfect_crystal's_ballistic_conductance_per_fOhm_m2": 1.02, "percent_of_channels_reflected": 53.5, "program's_estimate_of_the_k_sum's_error_in_the_conductance_percent": 0.8}, "LAK": {"specific_resistance_fOhm_m2": 1.25, "conductance_per_fOhm_m2": 0.4465, "perfect_crystal's_ballistic_conductance_per_fOhm_m2": 1.01, "percent_of_channels_reflected": 55.9, "program's_estimate_of_the_k_sum's_error_in_the_conductance_percent": 0.8}}, "clean_boundary's_specific_resistance_fOhm_m2": {"r²SCAN": 0.817, "PBEsol": 0.783, "LAK": 0.851}, "added_resistance_fOhm_m2": {"r²SCAN": 0.376, "PBEsol": 0.341, "LAK": 0.401}, "added_as_percent_of_the_clean": {"r²SCAN": 46, "PBEsol": 44, "LAK": 47}, "agreement": "All 3 methods with a value have it raise the resistance, by 44% to 47%.", "in_r²SCAN": {"guest's_neighbours_within_1.25_times_its_shortest_bonds_A": {"Ni": [2.19, 2.22, 2.29], "Al": [2.29, 2.36, 2.64, 2.74]}, "widening_over_the_clean_boundary_A": 0.21, "grains'_slide_from_the_start_A": 0.73, "largest_change_in_a_distance_under_3.5_A_from_the_start_A": 0.69, "guest's_Bader_charge_e": -1.52}, "notes_on_the_results": {"doubts": ["From its start at the searched site the grains slid by 0.7 Å, and neighbours' distances changed by up to 0.7 Å. So the boundary has changed its form, and the added resistance includes that.", "In r²SCAN and PBEsol and LAK this cell or the clean one lacks the second, refined self-consistent run, so their difference is less sure."]}}, {"guests_per_nm2": 5.45, "guests'_spacing_along_their_rows_and_between_those_A": [2.9, 6.4], "doubts": ["Some of these results are doubtful; see the notes after them."], "results": {"r²SCAN": {"specific_resistance_fOhm_m2": 1.88, "conductance_per_fOhm_m2": 0.3496, "perfect_crystal's_ballistic_conductance_per_fOhm_m2": 1.02, "percent_of_channels_reflected": 65.6, "program's_estimate_of_the_k_sum's_error_in_the_conductance_percent": 0.7}, "PBEsol": {"specific_resistance_fOhm_m2": 1.71, "conductance_per_fOhm_m2": 0.3718, "perfect_crystal's_ballistic_conductance_per_fOhm_m2": 1.02, "percent_of_channels_reflected": 63.6, "program's_estimate_of_the_k_sum's_error_in_the_conductance_percent": 0.8}, "LAK": {"specific_resistance_fOhm_m2": 1.98, "conductance_per_fOhm_m2": 0.3369, "perfect_crystal's_ballistic_conductance_per_fOhm_m2": 1.01, "percent_of_channels_reflected": 66.7, "program's_estimate_of_the_k_sum's_error_in_the_conductance_percent": 0.7}}, "clean_boundary's_specific_resistance_fOhm_m2": {"r²SCAN": 0.817, "PBEsol": 0.783, "LAK": 0.851}, "added_resistance_fOhm_m2": {"r²SCAN": 1.06, "PBEsol": 0.928, "LAK": 1.13}, "added_as_percent_of_the_clean": {"r²SCAN": 130, "PBEsol": 118, "LAK": 133}, "agreement": "All 3 methods with a value have it raise the resistance, by 118% to 133%.", "in_r²SCAN": {"guest's_neighbours_within_1.25_times_its_shortest_bonds_A": {"Ni": [2.2, 2.2], "Al": [2.26, 2.37, 2.7, 2.72]}, "widening_over_the_clean_boundary_A": 0.39, "grains'_slide_from_the_start_A": 1.43, "largest_change_in_a_distance_under_3.5_A_from_the_start_A": 1.14, "guest's_Bader_charge_e": -1.41}, "notes_on_the_results": {"doubts": ["From its start at the searched site the grains slid by 1.4 Å, and neighbours' distances changed by up to 1.1 Å. So the boundary has changed its form, and the added resistance includes that.", "In r²SCAN and PBEsol and LAK this cell or the clean one lacks the second, refined self-consistent run, so their difference is less sure."]}}], "the_boundary": {"about": "In r²SCAN, for the clean boundary in the periodic bicrystal. A bond joins unlike atoms within 3.1 Å. An atom is disturbed if its neighbours lie, as a root mean square, over a tenth of the shortest bond from their places in either grain.", "lattice_constants_A": [2.864, 2.864, 2.864], "energy_J_m2": 1.189, "excess_volume_A3_per_A2": 0.34, "repeat's_area_A2": 18.3, "the_boundary's_plane_is": "no mirror or glide plane", "disturbed_atoms_per_nm2": 43.6, "net_bonds_missing_per_nm2": 27.3, "shortest_distances_A": {"bicrystal": {"Al–Al": 2.8, "Al–Ni": 2.37, "Ni–Ni": 2.48}, "bulk": {"Al–Al": 2.86, "Al–Ni": 2.48, "Ni–Ni": 2.86}}}, "structure_at_5.45_guests_per_nm2": {"guest's_place_among_the_atoms_between_counted_from_0": 15, "repeat_in_the_plane_A": [[2.8638, 0.0, 0.0], [0.0, 6.4036, 0.0]], "lower_crystal": {"fills_the_heights_below_A": 4.265, "vectors_A": [[2.8638, 0.0, 0.0], [0.0, 6.4036, 0.0], [0.0, -2.5614, 1.2807]], "atoms_A": [["Ni", -0.72, 4.904, 5.225], ["Al", 0.712, 4.264, 7.146]]}, "atoms_between_A": [["Al", 0.712, 2.98, 4.595], ["Ni", 2.144, 4.902, 5.218], ["Al", 0.712, 0.432, 5.861], ["Ni", 2.144, 2.348, 6.537], ["Al", 0.712, 4.273, 7.146], ["Ni", 2.144, 6.203, 7.761], ["Al", 0.712, 1.709, 8.458], ["Ni", 2.144, 3.652, 9.079], ["Al", 0.712, 5.577, 9.677], ["Ni", 2.144, 1.064, 10.422], ["Al", 0.712, 2.973, 10.981], ["Ni", 2.143, 4.926, 11.56], ["Al", 0.712, 0.465, 12.354], ["Ni", 2.143, 2.399, 13.037], ["Al", 0.712, 4.254, 13.365], ["S", 0.711, 5.914, 14.905], ["Al", 0.711, 2.183, 15.269], ["Ni", 2.143, 0.356, 16.342], ["Al", 0.711, 4.669, 16.927], ["Ni", 2.143, 2.758, 17.31], ["Al", 0.711, 0.927, 18.218], ["Ni", 2.143, 5.377, 18.768], ["Al", 0.711, 3.446, 19.387], ["Ni", 2.143, 1.58, 20.104], ["Al", 0.711, 6.027, 20.706], ["Ni", 2.143, 4.1, 21.313], ["Al", 0.711, 2.186, 22.007], ["Ni", 2.143, 0.246, 22.638], ["Al", 0.711, 4.735, 23.258], ["Ni", 2.143, 2.822, 23.923], ["Al", 0.711, 0.902, 24.55], ["Ni", 2.143, 5.388, 25.187]], "upper_crystal": {"fills_the_heights_above_A": 25.508, "vectors_A": [[-2.8638, 0.0, 0.0], [0.0, -6.4036, 0.0], [0.0, 2.5614, 1.2807]], "atoms_A": [["Ni", 5.006, 1.552, 20.065], ["Al", 3.575, 2.192, 21.986]]}}, "run_times": ["r²SCAN relaxation between two leads, in our DFT code (54 atoms): 8 s on one H200.", "r²SCAN relaxation of a bicrystal and its third vector, in our DFT code, 4 runs (88 to 176 atoms): 36 to 214 s each on 32 vCPUs (AMD EPYC, AMD EPYC 9755, Intel Xeon).", "r²SCAN relaxation between two leads, in our DFT code, 3 runs (54 to 216 atoms): 33 to 761 s each on 32 vCPUs (AMD EPYC, Intel Xeon).", "r²SCAN transmission in our DFT code (312 atoms): 252 s on one H100.", "PBEsol transmission in our DFT code (312 atoms): 200 s on one H100.", "LAK transmission in our DFT code, 2 runs (78 to 312 atoms): 55 to 688 s each on one H100.", "r²SCAN transmission in our DFT code, 3 runs (78 to 156 atoms): 587 to 1,913 s each on 32 vCPUs (AMD EPYC 9755, Intel Xeon).", "PBEsol transmission in our DFT code, 3 runs (78 to 156 atoms): 381 to 724 s each on 32 vCPUs (AMD EPYC, Intel Xeon).", "LAK transmission in our DFT code, 2 runs (78 to 156 atoms): 813 to 5,777 s each on 32 vCPUs (Intel Xeon).", "r²SCAN relaxation of a bicrystal and its third vector, in our DFT code, 2 runs (44 atoms): 28 to 50 s each on 16 vCPUs (AMD EPYC, Intel Xeon 6975P-C)."]}